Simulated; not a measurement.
{"formula": "Ta9VO25", "space_group": "I-4", "property": "point defect", "of": {"defect": "interstitial H"}, "method": {"name": "DD-RSH-CAM supercell at one k-point, with the atoms held where r²SCAN left them after a search in PBEsol, and corrected for its size", "program": "VASP 6.6.1, with our DFT code for the band gap and the permittivities, and pydefect 0.10.1 for the correction", "known_error": "Hydrogen's levels were 0.13 eV from measured ones on average in eight semiconductors, though in wide gaps it came out deep where a shallow state is also seen."}, "notes": ["Charges from +1 to −1 were calculated, in a supercell of 105 atoms whose images lie 11.5 Å apart. There, at one mean-value k-point, away from Γ, VASP relaxed ten defect structures with PBEsol, and then, with r²SCAN, the best at each charge that the defect held. A relaxation stops, often at its first step in the second functional, once it is predicted to gain under 4 meV more in the first or 8 meV in the second, and that gain is counted. One that runs out of steps may have up to 50 meV left. The size correction (after Kumagai and Oba) uses a static permittivity of 35 to 55 by axis.", "VASP then ran DD-RSH-CAM on four of the defect's structures and on the perfect cell, with the atoms held. Those are the states that were stable in r²SCAN or might become so, and the hybrid hasn't tested any other charge. The valence-band top is the perfect cell's highest level, moved by r²SCAN's step from its k-point to the true top, and the gap of 5.3 eV is DD-RSH-CAM's by our DFT code. These values leave out spin–orbit coupling, which hardly changes the ground state's gap. DD-RSH-CAM's share of exact exchange falls from 100% at short range to 21% at long range, which is the inverse of the crystal's electronic permittivity, and is half way between at 0.4 Å. Where a band edge is made of d levels whose shell isn't full, DD-RSH-CAM's gap can be far too wide: by 1 to 3 eV in the monoxides from MnO to NiO (Liu et al., 2020, J. Phys.: Condens. Matter 32, 015502). In our tests it is 0.7 eV too wide in TiO₂, whose shell is empty, and in LiCoO₂, whose cobalt has no moment, it is 6.5 eV where HSE06 gives 4.2.", "Only its likeliest places were calculated, so a lower one may have been missed. Only the nearest neighbours are listed, so longer bonds may be left out.", "The remaining notes are on the crystal's structure and ground state.", "In our tests on thirteen oxides of pentavalent V, the gap in r²SCAN was from 13% narrower than the measured one to 30% wider, and more often wider."], "caution": "Some of these results are doubtful; see the notes after them.", "values": {"host_band_gap_eV": 5.29, "stable_charges": null, "transition_levels": [{"charges": "+1/0", "above_valence_band_eV": null, "below_conduction_band_eV": null}]}, "structure": {"cell": {"a": 15.734, "c": 3.828}, "sites": [["Ta", "2a", 0, 0, 0], ["Ta", "8g", 0.1033, 0.2201, 0.9984], ["Ta", "8g", 0.1184, 0.6764, 0.997], ["V", "2c", 0, 0.5, 0.25], ["O", "2b", 0, 0, 0.5], ["O", "8g", 0.0114, 0.7211, 0.9954], ["O", "8g", 0.052, 0.1157, 0], ["O", "8g", 0.0563, 0.4275, 0.4885], ["O", "8g", 0.1128, 0.2524, 0.4975], ["O", "8g", 0.1475, 0.6585, 0.5024], ["O", "8g", 0.1767, 0.7833, 0.0066]], "relaxed_in": "r²SCAN", "starting_structure": "a calculated one from the Materials Project"}, "ground_state": {"method": "r²SCAN", "program": "our DFT code", "energy_above_hull_meV_per_atom": 0, "magnetic_order": "none"}, "notes_on_the_results": {"notes": ["The study in r²SCAN has these doubts. An electron traps itself beside it by 0.78 eV, and in the perfect crystal by 0.65 eV, so the defect hardly binds it, and the energy and levels at a charge of 0 aren't counted. The hybrid ran only on its structures, so a level beside a charge of 0 isn't settled here either.", "As the Fermi level rises through the gap, the defect's charge seems to go from +1 to 0. (+1/0) isn't settled, and came out 3.20 eV above the valence-band top and 2.09 eV below the conduction-band bottom. No negative state was found to be stable in the gap (but no starting structure put a second electron into the first one's distortion).", "Counting from the valence-band top, the study from r²SCAN's energies, in HSE06's gap of 4.0 eV, has (+1/0) at 3.27 eV. That puts (+1/0) 0.78 eV below HSE06's conduction-band bottom. That study's energy at a charge of 0 isn't plain r²SCAN's, whose self-interaction tends to spread a carrier. The trapped electron's energy is taken from its orbital, as calculated in the same structure without that carrier. Not all of that study's levels are settled.", "At a charge of +1, it has 1 O at 1.03 Å. At a charge of 0, with one unpaired electron and 89% of the atoms' spin on one V, it has 1 O at 1.01 Å.", "At a charge of 0, DD-RSH-CAM leaves a force of 1.7 eV/Å, net of any in the perfect cell, on an atom, so that state might gain up to some tenths of an eV by relaxing. With self-interaction taken out, the study in r²SCAN traps an electron 0.78 eV from the conduction-band bottom, at a charge of 0. Methods can differ by half an eV or more on such a carrier, even on one structure."]}, "run_times": {"this_property": ["Our DFT code, r²SCAN DFPT permittivity and Born charges with their ground state (35 atoms, 24 k-points, further k-points of its own for the field's response): 47 s on 16 vCPUs (AMD EPYC).", "Our DFT code, RPA@r²SCAN dielectric matrix at one q-point with its ground state (35 atoms, 3 k-points, 1,977 empty bands, 150 eV screening cutoff): 2.6 min on 16 vCPUs (AMD EPYC).", "Our DFT code, DD-RSH-CAM single point (35 atoms, 24 k-points): 4.2 min on 16 vCPUs (AMD EPYC).", "Our DFT code, DD-RSH-CAM's screened stand-in single point with band energies (35 atoms, 24 k-points, bands at 3 k-points): 6.2 min on 16 vCPUs (AMD EPYC).", "Our DFT code, r²SCAN single point (35 atoms, 24 k-points): 26 s on 4 vCPUs (AMD EPYC).", "Our DFT code, HSE06 single point with band energies (35 atoms, 24 k-points, bands at 3 k-points): 5.2 min on 16 vCPUs (AMD EPYC).", "Our DFT code, r²SCAN single point with band energies (35 atoms, 40 k-points, bands at 4 k-points): 15 s on 16 vCPUs (AMD EPYC).", "Our DFT code, r²SCAN DFPT Γ-point phonons, permittivity and Born charges with their ground state (35 atoms, 24 k-points, further k-points of its own for the field's response): 2.6 min on 16 vCPUs (AMD EPYC).", "Our DFT code, r²SCAN DFPT Γ-point phonons with their ground state (35 atoms, 80 k-points): 4.8 min on 16 vCPUs (AMD EPYC).", "pydefect, finite-size charge corrections, 17 runs: 2 to 4 s each on 4 vCPUs, summing to 44 s.", "Its runs, timed or not, include those on the perfect crystal, and the semilocal search for the defect's structures."]}}